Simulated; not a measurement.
{"formula": "NiTi(PO4)2", "space_group": "P2_1/m", "property": "dielectric response", "method": {"name": "r²SCAN+U (U = 2.4 eV on Ni and 1.4 eV on Ti) finite displacements for the vibrations and the Born charges, by forces and Berry phases, and HSE06 perturbation theory for the electronic permittivity, at 0 K, in its magnetic order and averaged over that order's domains", "program": "dft", "known_error": "In our tests of this method on magnetic insulators in which HSE06 gave a value, most of them with a U, the electronic permittivity was typically 5% from the measured one (12 crystals, whose mean errors reached 10%), and the static one typically 7% (15, many measured at room temperature, whose mean errors reached 21%)."}, "notes": ["Perturbation theory here doesn't take r²SCAN with spin, so the electronic permittivity is HSE06's, on the same structure.", "The indices and the reflectance, at normal incidence, hold well below the gap and above the vibrations, and the polarisability is by Clausius and Mossotti's relation. A single permittivity is a mean over directions, and the single index and the reflectance follow from the mean electronic permittivity. The principal indices are listed lowest first, and the birefringence is their spread.", "Tensors have x along a and y in the plane of a and b, and a Born tensor is that of the atom at its site's listed position, with a row for each direction of the field. An element's sites are numbered in the structure's order.", "The listed frequencies are harmonic, at Γ and transverse, with each degenerate set given once. Stability away from Γ wasn't calculated.", "The remaining notes are on the crystal's structure and ground state.", "In our tests on oxides of divalent Mn or Ni, the gap in r²SCAN with a U was mostly too narrow, by up to 1.8 eV.", "r²SCAN+U can choose the wrong magnetic order, or give one to a crystal that really has none."], "structure": {"cell": {"a": 4.815, "b": 5.795, "c": 9.826, "beta": 91.04}, "sites": [["Ni", "2e", 0.0485, 0.25, 0.2726], ["Ti", "2e", 0.4592, 0.25, 0.7728], ["P", "2e", 0.5763, 0.25, 0.0951], ["P", "2e", 0.8798, 0.25, 0.5924], ["O", "2e", 0.1887, 0.25, 0.6323], ["O", "2e", 0.2674, 0.25, 0.1073], ["O", "2e", 0.6539, 0.25, 0.9435], ["O", "2e", 0.8362, 0.25, 0.4423], ["O", "4f", 0.2709, 0.5482, 0.3319], ["O", "4f", 0.2784, 0.5412, 0.8313]], "relaxed_in": "r²SCAN+U (U = 2.4 eV on Ni and 1.4 eV on Ti)", "starting_structure": "a calculated one from the Materials Project"}, "values": {"static_permittivity": 9.0, "electronic_permittivity": 3.41, "ionic_permittivity": 5.59, "refractive_index": 1.85, "principal_refractive_indices": [1.827, 1.833, 1.876], "birefringence": 0.05, "reflectance_below_the_gap": 0.088, "electronic_polarisability_Å3_per_formula_unit": 14.6, "static_permittivity_tensor": [[8.16, 0, 0.89], [0, 11.1, 0], [0.89, 0, 7.69]], "electronic_permittivity_tensor": [[3.36, 0, 0.06], [0, 3.36, 0], [0.06, 0, 3.5]], "born_charges_e": [{"site": "Ni", "mean": 2.39, "tensor": [[2.43, 0, 0.09], [0, 2.5, 0], [-0.24, 0, 2.26]]}, {"site": "Ti", "mean": 4.88, "tensor": [[4.62, 0, 0.38], [0, 5.01, 0], [0.63, 0, 5.01]]}, {"site": "P1", "mean": 4.09, "tensor": [[2.91, 0, 0.38], [0, 4.58, 0], [-0.24, 0, 4.79]]}, {"site": "P2", "mean": 3.92, "tensor": [[4.77, 0, -0.44], [0, 2.45, 0], [0.49, 0, 4.54]]}, {"site": "O1", "mean": -2.19, "tensor": [[-3.57, 0, -1.57], [0, -0.91, 0], [-1.49, 0, -2.09]]}, {"site": "O2", "mean": -1.52, "tensor": [[-1.93, 0, 0.37], [0, -1.19, 0], [0.6, 0, -1.43]]}, {"site": "O3", "mean": -2.07, "tensor": [[-1.0, 0, -0.36], [0, -1.19, 0], [-0.38, 0, -4.03]]}, {"site": "O4", "mean": -1.76, "tensor": [[-1.26, 0, 0.2], [0, -1.0, 0], [0.1, 0, -3.02]]}, {"site": "O5", "mean": -1.82, "tensor": [[-2.05, -0.19, 0.79], [-0.4, -1.87, -0.13], [0.55, -0.01, -1.53]]}, {"site": "O6", "mean": -2.06, "tensor": [[-1.43, 0.26, -0.32], [0.28, -3.26, -0.83], [-0.29, -0.68, -1.48]]}], "infrared_active_frequencies_cm-1": [149, 167, 177, 188, 213, 215, 248, 278, 301, 312, 317, 321, 335, 379, 387, 415, 447, 514, 516, 528, 542, 577, 607, 637, 670, 890, 917, 947, 952, 994, 1075, 1166, 1272], "permittivity_that_each_adds": [0.05, 0.31, 0.19, 0.92, 0.2, 0.03, 0.14, 0.01, 0.05, 0.01, 0.22, 0.37, 0.26, 0.03, 0.33, 0.7, 0.15, 0.01, 0.15, 0.14, 0.17, 0.01, 0.05, 0.14, 0.09, 0.26, 0.03, 0.05, 0.03, 0.29, 0.13, 0.05, 0.03], "other_optical_frequencies_cm-1": [74, 107, 155, 157, 160, 176, 200, 205, 217, 224, 247, 274, 302, 319, 340, 349, 369, 375, 417, 425, 482, 508, 567, 573, 575, 611, 645, 692, 899, 926, 944, 961, 982, 1033, 1162, 1206], "highest_polar_longitudinal_frequency_cm-1": 1308}, "ground_state": {"method": "r²SCAN+U", "program": "dft", "energy_above_hull_meV_per_atom": 32, "magnetic_order": "antiferromagnetic"}, "notes_on_the_results": {"notes": ["Of the 5.59 that the ions add to the mean permittivity, 0.92 comes from the vibration at 188 cm⁻¹ (kinetic energy 45% Ni, 41% O and 13% P) and 0.70 from that at 415 cm⁻¹ (54% Ti and 43% O). The lowest vibration that adds 0.1 or more is at 167 cm⁻¹ (54% O, 22% Ni and 15% P), and adds 0.31. The polar vibrations' mean frequency, weighted by what each adds and taken over inverse squares, is 282 cm⁻¹.", "The lowest optical vibration's kinetic energy is 43% O, 22% Ni, 19% P and 16% Ti, and the highest one's 60% O and 40% P.", "The structure's symmetry forbids piezoelectricity.", "For comparison, the crystal was relaxed again and calculated wholly in PBEsol, with a U of 6.2 eV on Ni. Its volume there is 0.7% larger. Its gap on the k-mesh is then 2.94 eV. That gives a mean electronic permittivity of 3.87 and a static one of 9.77, with the lowest vibration at 71 cm⁻¹. That relaxation, and any run in PBEsol with phonons or Berry phases, count in this record's times, but not in its values.", "The remaining notes are on the crystal's structure and ground state.", "Another structure of this formula, one from the Materials Project in space group R3, lies 8 meV per atom below the crystal."]}, "run_times": {"this_property": ["r²SCAN+U finite-difference Γ-point phonons with their ground state (48 atoms, 18 k-points, spin-polarised): 92 min on 16 vCPUs (Intel Xeon).", "r²SCAN+U single point with Berry-phase polarisation, 73 runs (48 atoms, 3×3×3 k-mesh, spin-polarised): 23 s to 1.7 min each on 16 vCPUs, summing to 68 min.", "HSE06 single point (48 atoms, 8 k-points, spin-polarised): 1.9 min on 16 vCPUs (Intel Xeon).", "HSE06 DFPT permittivity and Born charges with their ground state (48 atoms, 8 k-points, further k-points of its own for the field's response, spin-polarised): 21 min on 32 vCPUs (Intel Xeon).", "PBEsol+U single point, 2 runs (48 atoms, spin-polarised): 15 s (18 k-points) and 53 s (72 k-points) on 16 vCPUs (Intel Xeon).", "PBEsol+U relaxation (48 atoms, 18 k-points, spin-polarised, 7 steps): 38 s on 16 vCPUs (Intel Xeon).", "PBEsol+U single point with band energies, 3 runs (48 atoms, 72 k-points, spin-polarised): from 54 s (bands at 15 k-points) to 88 s (bands at 89 k-points) on 16 vCPUs (Intel Xeon), summing to 3.8 min.", "PBEsol+U DFPT Γ-point phonons, permittivity and Born charges with their ground state (48 atoms, 32 k-points, further k-points of its own for the field's response, spin-polarised): 31 min on 16 vCPUs (Intel Xeon).", "Together these used 64 vCPU-hours."]}}